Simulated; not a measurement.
{"formula": "Li5CrCl8", "space_group": "Cmmm", "property": "lattice thermal conductivity", "of": {"temperature_K": 300}, "method": {"name": "the phonons' Boltzmann equation with three-phonon, four-phonon and isotope scattering but none by spins, and wave-like tunnelling between branches, on forces from r²SCAN+U", "program": "The DFT code, phono3py 4.13 and FourPhonon 1.3, with our own scripts for the force constants", "known_error": "In our tests near 300 K, some in PBEsol, crystals that were too anharmonic for this method or had imaginary modes came out at 0.3 to 4 times the measured value."}, "notes": ["The crystal is taken as perfectly ordered, and any mixing of its elements on one kind of site, as in a solid solution, would usually lower the conductivity, and greatly if their masses differ widely.", "The forces are those of the ferromagnetic state that was calculated, at 0 K. Heat that the spins carry is left out, and so is their scattering of phonons. That scattering would lower the lattice's part, above all where the spins are disordered. In our test at 300 K, MnF₂, MnO and MnTe, and NiO and Fe₂O₃ with a U, came out at 0.7 to 1.4 times their measured conductivities, but Cr₂O₃ at 3.4 times.", "An element's sites are numbered in the order in which the structure lists them.", "Wavevectors q are in the reciprocal axes of the conventional cell.", "The remaining notes are on the crystal's structure and ground state.", "In our tests on five chlorides and bromides, the gap in r²SCAN with a U was up to 1.5 eV too narrow.", "r²SCAN+U can choose the wrong magnetic order, or give one to a crystal that really has none."], "caution": "Some of these results are doubtful; see the notes after them.", "structure": {"cell": {"a": 7.239, "b": 10.158, "c": 7.229}, "sites": [["Li", "2a", 0, 0, 0], ["Li", "8m", 0.25, 0.25, 0.233], ["Cr", "2d", 0, 0, 0.5], ["Cl", "4i", 0, 0.2482, 0], ["Cl", "4j", 0, 0.233, 0.5], ["Cl", "8o", 0.2303, 0, 0.2683]], "relaxed_in": "r²SCAN+U (U = 1 eV on Cr)", "starting_structure": "a calculated one from the Materials Project"}, "values": {"conductivity_W_per_m_K": null}, "ground_state": {"method": "r²SCAN+U", "program": "dft", "energy_above_hull_meV_per_atom": 0, "magnetic_order": "ferromagnetic", "kind_of_order_is_decided_in_this_method": false}, "notes_on_the_results": {"notes": ["The conductivity isn't settled, since at 300 K the calculated widths of its phonons are on average 9.9% of their frequencies, and we trust this perturbation theory only up to 8%. Without four-phonon scattering, whose calculated rates are unsure once they are so high, the mean width would be 5.4%. The fitted force constants give no imaginary phonon.", "The solution itself came to 1.21 W/(m K), as a mean over directions. That and the figures below may be far off, and count as no values. In our tests, crystals that were too anharmonic mostly came out at 0.4 to 0.9 times their measured conductivities, but CuI at 4 times. The force constants were fitted to the forces in 100 randomly displaced supercells, with Born charges found by perturbation theory with PBEsol+U, on the crystal as relaxed in that, with a U of 2.8 eV on Cr.", "By direction, the solution came to 1.07 W/(m K) along a, 1.01 along b and 1.56 along c.", "The heat capacity is 2.00 MJ/(m³ K). In displacements as large as classical thermal motion's, the cubic forces are 22% of the harmonic ones. The strongest bonds set that figure, which says little of a loosely held atom. Over all the modes, most of which carry little heat, the phonons' widths are on average 9.9% of their frequencies, and would be 5.4% without four-phonon scattering. Four-phonon collisions make 14% of the scattering of those that carry the heat.", "Half of the heat is carried by phonons below 55 cm⁻¹, and nine tenths below 151, in a spectrum that reaches 396. Half is carried by free paths of over 7.1 nm, in modes that hold 1.3% of the heat capacity. Half is carried by phonons that are faster than 2.3 km/s, and half by those that live longer than 2.7 ps. These medians follow whichever modes still carry the heat, so more scattering can raise them.", "By frequency, in steps of 25 cm⁻¹ from zero, the shares of the heat are 9, 35, 28, 9, 3, 5, 3, 2 and 0%, with 5% above 225. By branch, counted from the lowest at each wavevector, the first 6 carry 17, 33, 25, 4, 3 and 1%, and the other 36 together 18%.", "These are the 8 modes with the largest shares of the heat on this mesh of 490 wavevectors, each with its number of equivalent wavevectors, its frequency, speed and lifetime, and their joint share: branch 2 at q = (1/7, 0, 1/7), ×4, 27 cm⁻¹, 2.7 km/s, 20 ps, 3.4%; branch 2 at q = (1/7, 1/5, 1/7), ×8, 33 cm⁻¹, 2.8 km/s, 10 ps, 3.2%; branch 3 at q = (1/7, 1/5, 0), ×4, 41 cm⁻¹, 4.2 km/s, 6.1 ps, 2.4%; branch 3 at q = (0, 1/5, 1/7), ×4, 43 cm⁻¹, 4.4 km/s, 4.8 ps, 2.1%; branch 3 at q = (0, 0, 1/7), ×2, 33 cm⁻¹, 4.8 km/s, 7.0 ps, 2.1%; branch 3 at q = (1/7, 0, 0), ×2, 28 cm⁻¹, 4.0 km/s, 10 ps, 2.1%; branch 3 at q = (1/7, 1/5, 1/7), ×8, 49 cm⁻¹, 3.8 km/s, 3.2 ps, 1.9%; branch 2 at q = (0, 0, 1/7), ×2, 19 cm⁻¹, 2.9 km/s, 18 ps, 1.9%. The modes nearest Γ also stand for the longer waves that the mesh misses, so their shares, and those of the lowest frequencies, depend on the mesh.", "It would be 14% higher without four-phonon scattering, 1% higher with one isotope of each element, and the same by relaxation times, which treat every collision as resisting the flow. Tunnelling between modes gives 26% of it, or 0.32 W/(m K), which is left out of the shares of the heat above. Our own correction for the longest sound waves, which phono3py's mesh samples poorly, gives 9% of the conductivity. In grains of 100 nm, whose walls scatter every phonon, it is 1.11 W/(m K), or 92% as much. That includes 0.32 W/(m K) of tunnelling, which was calculated again with the walls' scattering added to the modes' widths. Of the heat in those grains, tunnelling aside, half is carried below 60 cm⁻¹ and nine tenths below 160, and the lowest three branches carry 72%. With tunnelling, the conductivity within such a grain is 0.96 W/(m K) along a, 0.93 along b and 1.43 along c. Tunnelling isn't calculated again for the mean values without four-phonon scattering and with one isotope of each element, but is held at 0.32 W/(m K).", "By the fitted force constants, the lowest optical mode at Γ is 90 cm⁻¹, moving the atoms mostly along a, with 75% of its kinetic energy on Cl (51% on Cl1 and 16% on Cl2) and 17% on Li (17% on Li2); and the lowest mode of the waves that double the cell, at q = (1/2, 1/2, 0), is 47 cm⁻¹, with 75% of its kinetic energy on Cl (43% on Cl3 and 18% on Cl2) and 19% on Cr. A mode can be low because its atoms are heavy, so these shares needn't show which atom is held most loosely.", "At 300 K its phonons are strongly damped. Heat then also shifts their frequencies, which is left out, and can change the value by a third or more.", "A separate calculation of its harmonic spectrum, by frozen waves, found no imaginary mode at its own wavevectors.", "The remaining notes are on the crystal's structure and ground state.", "The magnetic order is undecided, since the lowest states are too close to rank with confidence.", "The gap depends on the order: in r²SCAN+U and on the same k-points, another state, with opposed spins and no net moment, has a gap that is 0.07 eV wider."]}, "run_times": {"this_property": ["Drawing of randomly displaced supercells: 2 s on 4 vCPUs (Intel Xeon).", "r²SCAN+U single point, 104 runs (spin-polarised): from 8 s (42 atoms, 2×2×2 k-mesh) to 35 s (70 atoms, 2×2×2 k-mesh) on 16 vCPUs (AMD EPYC), summing to 29 min.", "PBEsol+U single point, 2 runs (14 atoms, spin-polarised): 10 s (48 k-points) and 23 s (144 k-points) on 4 vCPUs (AMD EPYC).", "PBEsol+U relaxation (14 atoms, 48 k-points, spin-polarised, 6 steps): 21 s on 4 vCPUs (AMD EPYC).", "PBEsol+U single point with band energies, 2 runs (14 atoms, 144 k-points, spin-polarised): 11 s (bands at 32 k-points) and 13 s (bands at 56 k-points) on 16 vCPUs (AMD EPYC).", "PBEsol+U single point with band energies (14 atoms, 144 k-points, bands at 10 k-points, spin-polarised): 22 s on 4 vCPUs (AMD EPYC).", "PBEsol+U DFPT permittivity and Born charges with their ground state (14 atoms, 60 k-points, 160-point k-mesh for the field's response in a reduced basis, 400-point k-mesh for the sum of the electric susceptibility, spin-polarised): 2.0 min on 16 vCPUs (AMD EPYC).", "phono3py and FourPhonon, phonon Boltzmann transport with three-phonon scattering and randomly sampled four-phonon processes, after a fit of force constants to given forces (14 atoms, 490 three-phonon q-points): 3.4 min on 16 vCPUs (AMD EPYC).", "Together these used 9.4 vCPU-hours."]}}